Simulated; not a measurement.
{"formula": "Ga3Sn5", "space_group": "Cmmm", "property": "orbital make-up of the electronic states", "method": {"name": "r²SCAN, with Löwdin's projections of the states", "program": "our DFT code", "known_error": "In our tests on 61 crystals, our DFT code and VASP agreed within 0.05 eV on a centre and 1 point on a share nine times in ten, but another choice of orbitals often changes a share by 10 to 60% of itself, and typically moves a centre by 0.1 eV, or by 0.3 for an early metal's d and 0.7 for a metal's p."}, "notes": ["Our DFT code projects the states on free atoms' orbitals, made orthogonal by Löwdin's method, and our own script averages over energy, so counts and shares are approximate.", "A shell's centre is the mean energy of the middle 80% of its filled states, over all its element's atoms, and its marks are the means around their 10% and 90% points. Its count includes its share of the bonds, so a formally empty shell has one too.", "Energies are from the Fermi level, and states are counted down to −17 eV. A shell may have gaps between its marks, so its centre is a mean and needn't be a level. Weight in a distant band can pull a mark far out, and the centre too.", "Densities of states are of both spins, and are converged to about 5%, except beside narrow peaks and in dips. Those at the Fermi level are averaged over about 0.1 eV, so beside a steep edge they take in its tail.", "The rest of the states lies in shells that aren't named, such as most elements' outer s, or in no orbital, as between the atoms.", "These states are calculated without spin–orbit coupling, which would split Sn 5p.", "The remaining notes are on the crystal's structure and ground state.", "r²SCAN puts grey tin, the reference for Sn, about 0.1 eV per atom too far below white tin, the metal (against the real difference in Mehl et al., arXiv:2010.07168). So a metal's formation energy can be about 0.1 eV too high for each Sn atom, as our fit to measured intermetallics also finds, with a wide scatter. That changes its energy above the hull only where elemental Sn is a competing phase."], "structure": {"cell": {"a": 8.979, "b": 10.255, "c": 4.198}, "sites": [["Ga", "2a", 0, 0, 0], ["Ga", "4j", 0, 0.2492, 0.5], ["Sn", "2b", 0.5, 0, 0], ["Sn", "4e", 0.25, 0.25, 0], ["Sn", "4h", 0.2275, 0, 0.5]], "relaxed_in": "r²SCAN", "starting_structure": "a calculated one from the Open Quantum Materials Database"}, "values": {"filled_shells": {"Ga 4s": {"electrons_per_atom": 1.5, "centre_eV": -5.09, "lower_mark_eV": -9.2, "upper_mark_eV": -1.2}, "Ga 4p": {"electrons_per_atom": 1.7, "centre_eV": -4.09, "lower_mark_eV": -9.4, "upper_mark_eV": -0.6}, "Sn 5s": {"electrons_per_atom": 1.6, "centre_eV": -6.51, "lower_mark_eV": -10.1, "upper_mark_eV": -1.8}, "Sn 5p": {"electrons_per_atom": 2.2, "centre_eV": -3.49, "lower_mark_eV": -8.5, "upper_mark_eV": -0.6}}, "states_at_the_fermi_level_per_eV_per_atom": 0.45, "mean_states_per_eV_per_atom_in_ranges_from_the_fermi_level": {"−1.5 to 0 eV": 0.44, "−0.3 to 0 eV": 0.48, "0 to 0.3 eV": 0.48, "0 to 1.5 eV": 0.49}, "shares_at_the_fermi_level_percent": {"Sn 5p": 52, "Ga 4p": 23, "Sn 5s": 12, "Ga 4s": 10, "the rest": 3}, "states_at_the_fermi_level_per_eV_per_atom_of_its_element": {"Ga 4s": 0.12, "Ga 4p": 0.28, "Sn 5s": 0.083, "Sn 5p": 0.38}}, "ground_state": {"method": "r²SCAN", "program": "our DFT code", "energy_above_hull_meV_per_atom": 227, "magnetic_order": "none"}, "notes_on_the_results": {"notes": ["Within 1.5 eV of the Fermi level the density of states, per eV and atom and averaged over about 0.1 eV, is highest (0.52) at +0.85 eV. Within 1.5 eV of the Fermi level it is lowest (0.41) at −0.90 eV."]}, "run_times": {"this_property": ["Our DFT code, r²SCAN single point with density of states (8 atoms, 324 k-points, 1,600-point k-mesh for the density of states): 23 s on 16 vCPUs (Intel Xeon)."]}}